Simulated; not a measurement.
{"formula": "MoSi2", "space_group": "P6_222", "property": "a dopant's or impurity's charge states, levels and formation energy", "of": {"defect": "Br on Si's site"}, "series": ["Guests on Si's site in MoSi2 (P6_222)", "Br on Si's site in different crystals"], "results": {"r²SCAN": {"method": {"name": "r²SCAN supercell at one k-point, searched from several starting structures in PBEsol, corrected for its size, and set against HSE06's band edges, with the energies of the states that are stable or nearly so from a larger supercell of 162 atoms at four k-points", "program": "VASP 6.6.1 for the supercells and the alignment of the band edges, and our DFT code for the host's permittivities, gap in HSE06 and competing phases, with our own scripts for the search, the relaxations and the size correction", "known_error": "As it's run here, against 16 measured levels of s and p elements on a site (12 in Si or Ge), this method was 0.09 eV off on average, or 7% of the gap (34% at worst), where guessing mid-gap is 31% off. That passed our mark. It gave no value for 2 more. For impurities of all sorts it missed our pass mark in Ge, since it lacked over a fifth of the levels and it often mistook the change from one guest to another: 29 levels were 24% of the gap off on average, and mostly too high. The tests of the method as it's run here weren't blind: the calculation, and our rules for which values count, were refined after results on those cases had been seen, though nothing was fitted to them. Formation energies were checked only for 8 interstitial 3d metals in Si, and were 0.43 eV (16%) from measured ones on average, and mostly too low.", "formation_energies": "They are VASP's, all shifted by under 0.01 eV, which is our DFT code's difference from it on single points at a charge of +1, each with its own elements. That is because VASP's PAW files here are lighter."}, "values": {"host_band_gap_in_HSE06_eV": 0.54, "stable_charges": null, "transition_levels": [{"charges": "+1/0", "above_valence_band_eV": null, "below_conduction_band_eV": null}], "formation_energy_with_fermi_level_at_valence_band_top_eV": {"+3": 6.79, "+2": 6.51, "+1": 6.26, "0": null}, "formation_energy_with_fermi_level_in_mid_gap_eV": 6.52, "growth_for_these_energies": {"favours_the_defect": "most", "chemical_potentials_from_elements_at_0_K_eV": {"Br": -1.08, "Si": -0.49}, "in_equilibrium_with": ["Br₂ gas at 1000 K and 1 bar", "solid Mo₅Si₃ from the Materials Project"]}}, "bader_charges": {"method": "Bader's partition of r²SCAN's density in our DFT code, on VASP's structures and spins, in units of e. They are usually much smaller than formal charges.", "doubt": "For this defect, or for many in silicon, our DFT code warned of the partition, or left some electrons in basins without a nucleus. So all these charges may be far off.", "by_the_cell's_charge": {"+1": {"guest": -0.53, "atom_that_it_replaces": -0.09, "nearest_neighbours": [{"element": "Mo", "count": 5, "mean_charge": 0.27, "in_the_perfect_crystal": 0.18}, {"element": "Si", "count": 5, "mean_charge": -0.08, "in_the_perfect_crystal": -0.09}]}, "−1": {"guest": -0.58, "atom_that_it_replaces": -0.09, "nearest_neighbours": [{"element": "Mo", "count": 5, "mean_charge": 0.22, "in_the_perfect_crystal": 0.18}, {"element": "Si", "count": 5, "mean_charge": -0.1, "in_the_perfect_crystal": -0.09}]}, "−3": {"guest": -0.61, "atom_that_it_replaces": -0.09, "nearest_neighbours": [{"element": "Mo", "count": 5, "mean_charge": 0.17, "in_the_perfect_crystal": 0.18}, {"element": "Si", "count": 7, "mean_charge": -0.14, "in_the_perfect_crystal": -0.09}]}}}, "second_code": {"method": "Our DFT code repeated the stable states in r²SCAN as single points on VASP's structures and spins, with its own PAW files and its own energies of the elements. It then searched each for a lower electronic state, with the spin free and the atoms held. The structures, the band edges, any change in a larger supercell and any hydrogen-like estimate are taken from the first calculation, so those aren't checked.", "formation_energy_from_the_elements_in_mid_gap": {"VASP_eV": 5.93, "dft_eV": 5.93, "difference_as_percent": 0.0}, "search_by_charge": {"+1": "It found no state more than 0.05 eV lower.", "−1": "It found no state more than 0.05 eV lower.", "−3": "It found no state more than 0.05 eV lower."}}}, "HSE06": {"method": {"name": "HSE06 supercell at one k-point, with the atoms relaxed from where r²SCAN left them after a search in PBEsol, and corrected for its size, with r²SCAN's changes of energy in a larger supercell of 162 atoms at four k-points", "program": "Our DFT code, after the semilocal runs in VASP 6.6.1, with our own scripts for the search, the relaxations and the size correction", "known_error": "As it's run here, against 18 measured levels of s and p elements on a site (13 in Si or Ge), this method was 0.08 eV off on average, or 9% of the gap (36% at worst), and mostly too high, where guessing mid-gap is 32% off. That passed our mark. For impurities of all sorts it missed our pass mark in Ge, since it lacked over a fifth of the levels and it often mistook the change from one guest to another: 30 levels were 24% of the gap off on average, and mostly too high. The tests of the method as it's run here weren't blind: the calculation, and our rules for which values count, were refined after results on those cases had been seen, though nothing was fitted to them."}, "values": {"host_band_gap_eV": 0.54, "stable_charges": null, "transition_levels": [{"charges": "+1/-1", "above_valence_band_eV": null, "below_conduction_band_eV": null}, {"charges": "-1/-3", "above_valence_band_eV": null, "below_conduction_band_eV": null}]}}, "DD-RSH-CAM": {"method": {"name": "DD-RSH-CAM supercell at one k-point, with the atoms relaxed from where r²SCAN left them after a search in PBEsol, and corrected for its size, with r²SCAN's changes of energy in a larger supercell of 162 atoms at four k-points", "program": "Our DFT code, after the semilocal runs in VASP 6.6.1, with our own scripts for the search, the relaxations and the size correction", "known_error": "As it's run here, against 16 measured levels of s and p elements on a site (13 in Si or Ge), this method was 0.10 eV off on average, or 10% of the gap (42% at worst), and mostly too high, where guessing mid-gap is 31% off. That passed our mark. It gave no value for 2 more. For impurities of all sorts it missed our pass mark in Ge, since it lacked over a fifth of the levels and it often mistook the change from one guest to another: 30 levels were 23% of the gap off on average, and mostly too high. The tests of the method as it's run here weren't blind: the calculation, and our rules for which values count, were refined after results on those cases had been seen, though nothing was fitted to them."}, "values": {"host_band_gap_eV": 0.36, "stable_charges": null, "transition_levels": [{"charges": "+1/-1", "above_valence_band_eV": null, "below_conduction_band_eV": null}, {"charges": "-1/-3", "above_valence_band_eV": null, "below_conduction_band_eV": null}]}}}, "agreement": "No functional gave this defect settled charges or levels, so there are none to compare.", "formation_energy_from_the_elements_in_mid_gap": {"about": "The guest comes from its element at 0 K, and any atom that it replaces returns to its own, so no compound limits their chemical potentials. The Fermi level is in the middle of HSE06's gap, and each method has its own lowest charge there. The elements have r²SCAN's structures and magnetic orders in each method, but for weak moments and moves worth under 0.05 eV, and any change that r²SCAN found in a larger supercell is added in each. Unless it's noted otherwise, the r²SCAN and rev-vdW-DF2 values are VASP's, shifted by our DFT code's difference from it on single points in r²SCAN. The HSE06 value comes from the same code and supercells as its levels, with no dispersion forces. The rev-vdW-DF2 value comes from single points in VASP on r²SCAN's structures and spins, at each charge within 0.5 eV of the lowest in r²SCAN. HSE06's and rev-vdW-DF2's formation energies haven't been checked against measurements. The charge in mid-gap is +1 in r²SCAN, −1 in rev-vdW-DF2.", "r²SCAN": {"program": "VASP, shifted towards our DFT code", "charge": 1, "energy_eV": 5.93}, "HSE06": {"no_value": "It isn't settled in this method."}, "rev-vdW-DF2": {"program": "VASP, shifted towards our DFT code", "charge": -1, "energy_eV": 5.3}, "agreement": {"on_the_sign": "they agree", "spread_eV": 0.63, "spread_as_percent_of_the_mean_size": 11}}, "explaining_quantities": {"about": "These are for the first supercell, and the charges that came out stable, except those whose energy is only an estimate. Each functional relaxes from the last one's structure, and stops once it's predicted to gain under 8 meV more (16 in r²SCAN, after its first step), so distances may be a few hundredths of an Å off its own minimum, or still the last one's. One k-point can split bonds that should be equal, by as much as 6% for a soft centre in a narrow gap, and so a splitting of that size doesn't show a real distortion. A guest's move off its site may be false too. Orbitals are Kohn–Sham ones at the supercell's one k-point, which misses the band edges, and count from that functional's own valence-band top with no correction for the cell's charge, so they aren't transition levels. The nearest atoms needn't all be bonded.", "host_band_edges_on_r²SCAN's_structure_with_the_mean_potentials_aligned": {"r²SCAN": {"valence_band_top_eV": 0.0, "conduction_band_bottom_eV": 0.16}, "HSE06": {"valence_band_top_eV": -0.21, "conduction_band_bottom_eV": 0.32}}, "host_static_permittivity_in_r²SCAN_principal_values": [47.0, 55.0, 55.0], "r²SCAN": {"moments_and_shares": "within VASP's atomic spheres", "nearest_atoms_of_the_replaced_atom_Å": {"Si": [2.54, 2.56, 2.6, 2.66, 2.68, 3.14, 3.15], "Mo": [2.56, 2.57, 2.63, 2.64, 2.67]}, "by_charge": {"+1": {"is_settled": false, "nearest_atoms_Å": {"Mo": [2.51, 2.61, 2.62, 2.77, 2.8], "Si": [2.64, 2.69, 2.76, 2.77, 2.78, 3.06, 3.18]}, "guest_off_its_site_Å": 0.12, "largest_move_of_a_host_atom_Å": 0.2, "the_cell's_moment_μB": 0, "highest_filled_orbital": {"eV": -0.28, "percent_on_the_guest": 5}, "lowest_empty_orbital": {"eV": 0.15, "percent_on_the_guest": 8}}, "-1": {"is_settled": false, "nearest_atoms_Å": {"Mo": [2.5, 2.54, 2.73, 2.85, 2.85], "Si": [2.65, 2.7, 2.71, 2.73, 2.82, 3.07, 3.2]}, "guest_off_its_site_Å": 0.17, "largest_move_of_a_host_atom_Å": 0.17, "the_cell's_moment_μB": 0, "highest_filled_orbital": {"eV": -0.06, "percent_on_the_guest": 7}, "lowest_empty_orbital": {"eV": 0.29, "percent_on_the_guest": 6}}, "-3": {"is_settled": false, "nearest_atoms_Å": {"Mo": [2.61, 2.72, 2.74, 2.8, 2.84], "Si": [2.61, 2.69, 2.74, 2.74, 2.74, 3.06, 3.12]}, "guest_off_its_site_Å": 0.13, "largest_move_of_a_host_atom_Å": 0.29, "the_cell's_moment_μB": 0, "highest_filled_orbital": {"eV": -0.07, "percent_on_the_guest": 6}, "lowest_empty_orbital": {"eV": 0.42, "percent_on_the_guest": 5}}}}, "HSE06": {"moments_and_shares": "Hirshfeld's and Voronoi's, in our DFT code", "nearest_atoms_of_the_replaced_atom_Å": {"Si": [2.54, 2.56, 2.6, 2.66, 2.68, 3.14, 3.15], "Mo": [2.56, 2.57, 2.63, 2.64, 2.67]}, "by_charge": {"+1": {"is_settled": false, "nearest_atoms_Å": {"Mo": [2.47, 2.54, 2.58, 2.9, 2.91], "Si": [2.61, 2.62, 2.76, 2.8, 2.81, 2.98, 3.17]}, "guest_off_its_site_Å": 0.22, "largest_move_of_a_host_atom_Å": 0.22, "the_cell's_moment_μB": 0, "highest_filled_orbital": {"eV": -0.4, "percent_on_the_guest": 3}, "lowest_empty_orbital": {"eV": 0.56, "percent_on_the_guest": 6}}, "-1": {"is_settled": false, "nearest_atoms_Å": {"Mo": [2.45, 2.49, 2.77, 2.91, 2.92], "Si": [2.62, 2.68, 2.7, 2.7, 2.85, 3.04, 3.21]}, "guest_off_its_site_Å": 0.23, "largest_move_of_a_host_atom_Å": 0.18, "the_cell's_moment_μB": 0, "highest_filled_orbital": {"eV": -0.12, "percent_on_the_guest": 6}, "lowest_empty_orbital": {"eV": 0.66, "percent_on_the_guest": 5}}, "-3": {"is_settled": false, "nearest_atoms_Å": {"Mo": [2.59, 2.72, 2.74, 2.82, 2.86], "Si": [2.6, 2.67, 2.73, 2.74, 2.74, 3.04, 3.12]}, "guest_off_its_site_Å": 0.14, "largest_move_of_a_host_atom_Å": 0.31, "the_cell's_moment_μB": 0, "highest_filled_orbital": {"eV": -0.13, "percent_on_the_guest": 6}, "lowest_empty_orbital": {"eV": 0.8, "percent_on_the_guest": 5}}}}, "DD-RSH-CAM": {"moments_and_shares": "Hirshfeld's and Voronoi's, in our DFT code", "nearest_atoms_of_the_replaced_atom_Å": {"Si": [2.54, 2.56, 2.6, 2.66, 2.68, 3.14, 3.15], "Mo": [2.56, 2.57, 2.63, 2.64, 2.67]}, "by_charge": {"+1": {"is_settled": false, "nearest_atoms_Å": {"Mo": [2.48, 2.57, 2.6, 2.84, 2.85], "Si": [2.62, 2.65, 2.75, 2.78, 2.78, 3.03, 3.18]}, "guest_off_its_site_Å": 0.17, "largest_move_of_a_host_atom_Å": 0.2, "the_cell's_moment_μB": 0, "highest_filled_orbital": {"eV": -0.34, "percent_on_the_guest": 5}, "lowest_empty_orbital": {"eV": 0.36, "percent_on_the_guest": 7}}, "-1": {"is_settled": false, "nearest_atoms_Å": {"Mo": [2.49, 2.53, 2.74, 2.86, 2.87], "Si": [2.64, 2.68, 2.71, 2.72, 2.82, 3.07, 3.2]}, "guest_off_its_site_Å": 0.18, "largest_move_of_a_host_atom_Å": 0.17, "the_cell's_moment_μB": 0, "highest_filled_orbital": {"eV": -0.09, "percent_on_the_guest": 6}, "lowest_empty_orbital": {"eV": 0.46, "percent_on_the_guest": 5}}, "-3": {"is_settled": false, "nearest_atoms_Å": {"Mo": [2.6, 2.72, 2.74, 2.8, 2.85], "Si": [2.6, 2.68, 2.73, 2.73, 2.73, 3.05, 3.12]}, "guest_off_its_site_Å": 0.13, "largest_move_of_a_host_atom_Å": 0.3, "the_cell's_moment_μB": 0, "highest_filled_orbital": {"eV": -0.11, "percent_on_the_guest": 6}, "lowest_empty_orbital": {"eV": 0.6, "percent_on_the_guest": 5}}}}}, "structure": {"host": {"relaxed_in": "r²SCAN", "relaxed_by": "our DFT code", "cell": {"a": 4.584, "c": 6.577}, "sites": [["Mo", "3c", 0.5, 0, 0], ["Si", "6i", 0.1639, 0.3278, 0]], "starting_structure": "a calculated one from the Materials Project"}, "defect_in_r²SCAN": {"supercell_vectors_Å": [[0.0, -7.94, -6.577], [0.0, -7.94, 6.577], [-9.168, 0.0, -6.577]], "the_16_nearest_atoms_from_the_guest_by_charge_Å": {"+1, not settled": [["Mo", -1.15, 0.72, -2.11], ["Mo", -2.29, -1.25, 0.11], ["Mo", 2.3, -1.24, 0.12], ["Si", 1.23, -0.66, -2.25], ["Si", 0.0, -2.69, 0.12], ["Si", -1.15, -0.62, 2.43], ["Mo", 0.01, 2.77, 0.1], ["Si", 2.35, 1.47, 0.13], ["Si", -2.35, 1.48, 0.12], ["Mo", 1.2, 0.77, 2.41], ["Si", -1.11, -1.94, -2.1], ["Si", 1.12, -1.89, 2.3], ["Si", 1.2, 2.09, -2.1], ["Si", -1.14, 2.03, 2.31], ["Mo", 1.16, -3.23, -2.09], ["Mo", 3.44, 0.73, -2.09]], "-1, not settled": [["Mo", -1.03, 0.66, -2.18], ["Mo", -2.17, -1.33, 0.05], ["Si", -2.23, 1.43, 0.08], ["Si", 1.34, -0.72, -2.23], ["Si", -1.02, -0.67, 2.42], ["Si", 0.15, -2.72, 0.08], ["Mo", 0.15, 2.72, 0.11], ["Si", 2.47, 1.37, 0.11], ["Mo", 2.51, -1.35, 0.02], ["Mo", 1.3, 0.72, 2.43], ["Si", -0.97, -2.0, -2.12], ["Si", 1.32, 2.02, -2.11], ["Si", -1.01, 1.98, 2.31], ["Si", 1.26, -1.93, 2.25], ["Si", -3.35, -0.67, -2.13], ["Mo", -3.28, 0.67, 2.28]], "-3, not settled": [["Mo", -2.28, -1.27, -0.15], ["Si", -1.14, -0.65, 2.26], ["Si", 0.01, -2.69, -0.13], ["Mo", 1.16, 0.7, 2.36], ["Si", -2.31, 1.46, -0.15], ["Si", 2.34, 1.42, -0.12], ["Si", 1.14, -0.65, -2.41], ["Mo", 2.39, -1.33, -0.24], ["Mo", -0.03, 2.79, -0.2], ["Mo", -1.2, 0.74, -2.47], ["Si", 1.16, -1.92, 2.09], ["Si", -1.12, 2.03, 2.08], ["Si", -1.09, -1.91, -2.31], ["Si", 1.15, 2.01, -2.33], ["Si", 3.39, -0.6, 2.05], ["Mo", -1.16, -3.27, 2.06]]}}}, "notes": {"on all the methods": ["Charges from +3 to −3 were calculated, in a supercell of 72 atoms whose images lie 10.3 Å apart. There, at one mean-value k-point, away from Γ, VASP relaxed 101 defect structures with PBEsol, and then, with r²SCAN, the best at each charge that the defect held. A relaxation stops, often at its first step in the second functional, once it is predicted to gain under 4 meV more in the first or 8 meV in the second (16 after its first step), and that gain is counted. One that runs out of steps may have up to 50 meV left. The size correction (after Kumagai and Oba) uses a static permittivity of 47 to 55 by axis. That permittivity may not be converged. Of the structures in PBEsol, 56 began from random distortions, at charges of +2, +1, 0, −1, −2 and −3. Where PBEsol left other forms near the best there, the lowest few were relaxed in r²SCAN too. That stage found no clearly lower state that is counted. Since the first supercell's size can decide between close structures, one more of them, at a charge of −3, was relaxed in r²SCAN in a larger one too. No clearly lower state came of that.", "No sure result came of the search for a distortion that traps an electron at a charge of +1, so a lower state at a charge of 0 may have been missed.", "Only the nearest neighbours are listed, so longer bonds may be left out.", "Every value leaves out spin–orbit coupling, which in r²SCAN hardly changes the host's gap.", "The host was relaxed with its symmetry kept. On a coarser k-mesh that both codes took, VASP's gap with the supercell's PAW files differs from our DFT code's in HSE06 by +0.002 eV (+0.4%), and in DD-RSH-CAM by −0.005 eV (−1.4%).", "DD-RSH-CAM's share of exact exchange comes from the electronic permittivity in r²SCAN, and wasn't made self-consistent. Fitted to the screening in the random-phase approximation on r²SCAN's bands, its inverse range is 1.50 Å⁻¹.", "The search can still miss a lower structure. In 91 settled defects of a random sample, twelve further random starting structures at each charge that they held lowered the least energy at some Fermi level by over 0.1 eV in 11, in r²SCAN's first supercell. The median of those falls was 0.4 eV (17% of the gap), and the largest 1.9 eV. Counting unstable charges too, 27 of 424 states fell by over 0.1 eV. This record's values include no such further random structures.", "To scale any error here, 0.1 eV is 19% of this crystal's gap in HSE06. The tests and other runs of ours that the methods' notes cite mostly used earlier builds of the programs."], "on r²SCAN": ["Aligned by the mean electrostatic potential, HSE06's valence-band top lies 0.21 eV below r²SCAN's, and its conduction-band bottom 0.16 eV above r²SCAN's, whose gap is 0.16 eV with the supercell's settings. Unless it is said below, a deep level stays put while those edges move, so its depth changes by that edge's shift.", "With r²SCAN, VASP also relaxed the states that are stable or nearly so in a larger supercell, of 162 atoms whose images lie 13.2 Å apart, and corrected them likewise. That changed their energies by −0.03 eV at +2, +0.01 eV at +1, +0.04 eV at −1 and +0.01 eV at −3. In that cell they and the perfect crystal were last relaxed with four k-points in place of one, which by itself changed their energies by up to 0.03 eV, except that a state with a trapped or a widely spread carrier kept one, and takes that change from a state without it. The results include those changes, while the structures are the first cell's. Any other charge takes the change of the nearest one that was repeated. Counting from the valence-band top, the first cell alone gave (+1/−1) unsettled at 0.27 eV; (−1/−3) unsettled at 0.48 eV.", "The level (+1/0) isn't settled: at a charge of 0, no sure result came of the search for a distortion that traps its electron. Whatever that state's energy, the charges +1 and −1 cross 0.28 eV above the valence-band top and 0.25 eV below the conduction-band bottom, so the donor level is at least that deep.", "At a charge of +1, it has 5 Mo at 2.51 to 2.80 Å and 5 Si at 2.64 to 2.78 Å, where Si had 5 Si at 2.55 to 2.67 Å and 5 Mo at 2.57 to 2.67 Å. At a charge of −1, it has 5 Mo at 2.50 to 2.85 Å and 5 Si at 2.65 to 2.82 Å, where Si had 5 Si at 2.55 to 2.67 Å and 5 Mo at 2.57 to 2.67 Å. At a charge of −3, it has 5 Mo at 2.61 to 2.84 Å and 7 Si at 2.61 to 3.12 Å, where Si had 7 Si at 2.55 to 3.20 Å and 5 Mo at 2.57 to 2.67 Å.", "These further numbers aren't settled. States at a charge of 0 and −2 aren't counted, since a carrier might trap itself more deeply. If they are counted, then by r²SCAN's own states, at +3, +2, +1, 0, −1, −2 and −3, (+1/0) lies 0.26 eV below the conduction-band bottom, (0/−1) lies 0.24 eV below the conduction-band bottom and the metastable (−2/−3) lies 0.11 eV below the conduction-band bottom.", "Whether a charge more negative than 0 is stable isn't known, since that turns on an energy that this method can't give.", "These numbers aren't settled, and are only for information. The charges that came out stable are +1, −1 and −3. With the Fermi level at the valence-band top, the formation energy came out at 6.79 eV or less at a charge of 0, 6.83 eV at −1 and 7.75 eV at −3. A bound isn't a run's energy, but that of the next charge with a weakly bound carrier added. Counted from the valence-band top, the runs put the level (+1/−1) at 0.28 eV and the level (−1/−3) at 0.47 eV.", "Br₂ is taken as no richer than at 1000 K and 1 bar, and all else is at 0 K.", "At a charge of +3 and +2, where it isn't stable, the last carriers may be the band's own, which only so small a cell holds near the defect.", "The chemical potentials rest on energies at 0 K in r²SCAN, by our DFT code, of the elements, the host and any competing phases, each relaxed within its symmetry and searched for lower magnetic states in small cells. Those phases were picked from lists of known and predicted crystals by earlier calculations and learned potentials' estimates, so one may have been missed. Unmeasured cells that seem to be only the host with a little of the guest weren't counted."], "on HSE06": ["Our DFT code then relaxed the perfect cell and nine of the defect's structures in HSE06, on the same lattice. The perfect cell's atoms hardly moved. The valence-band top and the gap of 0.54 eV are HSE06's by our DFT code for the crystal's own cell, whose atoms were relaxed likewise, but on a k-mesh and with its symmetry kept. That hardly changed the gap.", "At each structure's end our DFT code searched for a lower electronic state, with the net spin free. The atoms were held in that search, so it can miss a state that is lower only once they have moved. For the states that count it found none more than 0.03 eV lower.", "With r²SCAN, VASP also relaxed the states that are stable or nearly so in a larger supercell, of 162 atoms whose images lie 13.2 Å apart, and corrected them likewise. That changed their energies by −0.03 eV at +2, +0.01 eV at +1, +0.04 eV at −1 and +0.01 eV at −3. In that cell they and the perfect crystal were last relaxed with four k-points in place of one, which by itself changed their energies by up to 0.03 eV, except that a state with a trapped or a widely spread carrier kept one, and takes that change from a state without it. HSE06 wasn't run in that cell, and its energies at those charges are given the same changes. Any other charge takes the change of the nearest one that was repeated.", "As the Fermi level rises through the gap, the defect's charge seems to go from +1 to −1, then −3. (+1/−1) isn't settled: at a charge of 0, its hole might trap itself in so polar a crystal, and no distortion that would trap it was calculated. Whatever that state's energy, the charges +1 and −1 cross 0.25 eV above the valence-band top and 0.28 eV below the conduction-band bottom, so the acceptor level is at least that deep. The charge of +1 may not be stable at all, since the state at a charge of 0 may lie lower. (−1/−3) isn't settled: at a charge of −2, its hole might trap itself in so polar a crystal, and no distortion that would trap it was calculated. Whatever that state's energy, the charges −1 and −3 cross 0.41 eV above the valence-band top and 0.13 eV below the conduction-band bottom. The charge of −1 may not be stable at all, since the state at a charge of −2 may lie lower.", "Counting from the valence-band top, the study from r²SCAN's energies, in the same gap, has (+1/−1) unsettled at 0.28 eV; (−1/−3) unsettled at 0.46 eV. Not all of that study's levels are settled.", "At a charge of +1, it has 5 Mo at 2.47 to 2.91 Å and 6 Si at 2.61 to 2.98 Å, where Si had 6 Si at 2.55 to 3.14 Å and 5 Mo at 2.57 to 2.67 Å. At a charge of −1, it has 5 Mo at 2.45 to 2.92 Å and 5 Si at 2.62 to 2.85 Å, where Si had 5 Si at 2.55 to 2.67 Å and 5 Mo at 2.57 to 2.67 Å. At a charge of −3, it has 5 Mo at 2.59 to 2.86 Å and 7 Si at 2.60 to 3.12 Å, where Si had 7 Si at 2.55 to 3.20 Å and 5 Mo at 2.57 to 2.67 Å.", "The defect's own relaxation in HSE06 gained 0.01 eV at +3, 0.01 eV at +2, 0.07 eV at +1, 0.03 eV at −1 and 0.02 eV at −3.", "These further numbers aren't settled. States at a charge of 0 and −2 aren't counted, since a carrier is held only weakly or loosely, and a distortion that wasn't calculated might trap it. If they are counted, then by HSE06's own states, at +3, +2, +1, 0, −1, −2 and −3, the metastable (0/−1) lies 0.24 eV above the valence-band top, the metastable (−2/−3) lies 0.18 eV below the conduction-band bottom, the uncounted state at a charge of −2 misses being stable by 0.05 eV and the uncounted state at a charge of 0 misses being stable by 0.01 eV."], "on DD-RSH-CAM": ["Our DFT code then relaxed the perfect cell and nine of the defect's structures in DD-RSH-CAM, on the same lattice. The perfect cell's atoms hardly moved. The valence-band top and the gap of 0.36 eV are DD-RSH-CAM's by our DFT code for the crystal's own cell, whose atoms were relaxed likewise, but on a k-mesh and with its symmetry kept. That hardly changed the gap. DD-RSH-CAM's share of exact exchange falls from 100% at short range to 4% at long range, which is the inverse of the crystal's electronic permittivity, and is half way between at 0.3 Å. Where a band edge is made of d levels whose shell isn't full, DD-RSH-CAM's gap can be far too wide: by 1 to 3 eV in the monoxides from MnO to NiO (Liu et al., 2020, J. Phys.: Condens. Matter 32, 015502). In our tests it is 0.7 eV too wide in TiO₂, whose shell is empty, and in LiCoO₂, whose cobalt has no moment, it is 6.5 eV where HSE06 gives 4.2.", "At each structure's end our DFT code searched for a lower electronic state, with the net spin free. The atoms were held in that search, so it can miss a state that is lower only once they have moved. For the states that count it found none more than 0.03 eV lower.", "With r²SCAN, VASP also relaxed the states that are stable or nearly so in a larger supercell, of 162 atoms whose images lie 13.2 Å apart, and corrected them likewise. That changed their energies by −0.03 eV at +2, +0.01 eV at +1, +0.04 eV at −1 and +0.01 eV at −3. In that cell they and the perfect crystal were last relaxed with four k-points in place of one, which by itself changed their energies by up to 0.03 eV, except that a state with a trapped or a widely spread carrier kept one, and takes that change from a state without it. DD-RSH-CAM wasn't run in that cell, and its energies at those charges are given the same changes. Any other charge takes the change of the nearest one that was repeated.", "As the Fermi level rises through the gap, the defect's charge seems to go from +1 to −1, then −3. (+1/−1) isn't settled: at a charge of 0, its hole might trap itself in so polar a crystal, and no distortion that would trap it was calculated. Whatever that state's energy, the charges +1 and −1 cross 0.16 eV above the valence-band top and 0.20 eV below the conduction-band bottom, so the acceptor level is at least that deep. The charge of +1 may not be stable at all, since the state at a charge of 0 may lie lower. (−1/−3) isn't settled: at a charge of −2, its hole might trap itself in so polar a crystal, and no distortion that would trap it was calculated. Whatever that state's energy, the charges −1 and −3 cross 0.32 eV above the valence-band top and 0.04 eV below the conduction-band bottom. The charge of −1 may not be stable at all, since the state at a charge of −2 may lie lower.", "Counting from the valence-band top, the study from r²SCAN's energies, in HSE06's gap of 0.5 eV, has (+1/−1) unsettled at 0.28 eV; (−1/−3) unsettled at 0.46 eV. Not all of that study's levels are settled.", "At a charge of +1, it has 5 Mo at 2.48 to 2.85 Å and 6 Si at 2.62 to 3.03 Å, where Si had 6 Si at 2.55 to 3.14 Å and 5 Mo at 2.57 to 2.67 Å. At a charge of −1, it has 5 Mo at 2.49 to 2.87 Å and 5 Si at 2.64 to 2.82 Å, where Si had 5 Si at 2.55 to 2.67 Å and 5 Mo at 2.57 to 2.67 Å. At a charge of −3, it has 5 Mo at 2.60 to 2.85 Å and 7 Si at 2.60 to 3.12 Å, where Si had 7 Si at 2.55 to 3.20 Å and 5 Mo at 2.57 to 2.67 Å.", "The defect's own relaxation in DD-RSH-CAM gained 0.01 eV at +3, 0.01 eV at +2, 0.03 eV at +1, 0.01 eV at −1 and 0.01 eV at −3.", "These further numbers aren't settled. States at a charge of 0 and −2 aren't counted, since a carrier is held only weakly or loosely, and a distortion that wasn't calculated might trap it. If they are counted, then by DD-RSH-CAM's own states, at +3, +2, +1, 0, −1, −2 and −3, the metastable (0/−1) lies 0.15 eV above the valence-band top, the metastable (−2/−3) lies 0.09 eV below the conduction-band bottom, the uncounted state at a charge of −2 misses being stable by 0.05 eV and the uncounted state at a charge of 0 misses being stable by 0.01 eV."]}, "run_times": ["HSE06 single point, with a search for lower states, in our DFT code (72 atoms): 204 s on 8 vCPUs (AMD EPYC).", "HSE06 relaxation, with a search for lower states, in our DFT code, 10 runs (72 atoms): 83 to 2,229 s each on 8 vCPUs (AMD EPYC, Intel Xeon).", "HSE06 band edges of the host in our DFT code, 2 runs (9 atoms): 5 to 23 s each on 16 vCPUs (AMD EPYC, Intel Xeon).", "HSE06 relaxation of the host's own cell in our DFT code (9 atoms): 14 s on 8 vCPUs (AMD EPYC).", "DD-RSH-CAM single point, with a search for lower states, in our DFT code (72 atoms): 238 s on 8 vCPUs (AMD EPYC).", "DD-RSH-CAM relaxation, with a search for lower states, in our DFT code, 10 runs (72 atoms): 83 to 908 s each on 8 vCPUs (AMD EPYC, Intel Xeon).", "DD-RSH-CAM band edges of the host in our DFT code (9 atoms): 10 s on 16 vCPUs (AMD EPYC).", "DD-RSH-CAM relaxation of the host's own cell in our DFT code (9 atoms): 30 s on 8 vCPUs (Intel Xeon).", "DD-RSH-CAM band edges of the host in our DFT code (9 atoms): 13 s on 8 vCPUs (AMD EPYC).", "HSE06 single point of a reference in our DFT code, 2 runs (2 to 4 atoms): 7 to 9 s each on 8 vCPUs (AMD EPYC).", "r²SCAN single point, with a search for lower states, in our DFT code, 4 runs (72 atoms): 38 to 238 s each on 8 vCPUs (AMD EPYC, Intel Xeon).", "r²SCAN single point of a reference in our DFT code, 2 runs (2 to 4 atoms): 3 to 6 s each on 8 vCPUs (AMD EPYC, Intel Xeon)."]}